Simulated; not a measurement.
{"formula": "CuInV4S8", "space_group": "I-4m2", "property": "electric field gradients and quadrupole couplings", "method": {"name": "r²SCAN", "program": "dft", "known_error": "In our tests on 74 crystals, none a known magnet or with a U, 83 quadrupole couplings lay typically 10% from the measured ones, but small ones can be far off, and in four salts with nearly degenerate d orbitals Fe's Mössbauer splittings were mostly 1.6 to 3 times too large."}, "notes": ["The gradients are for atoms at rest. Vzz is the tensor's principal value of largest size. A coupling is the size of eQVzz/h, for the isotope's tabulated quadrupole moment Q (Stone, IAEA, INDC(NDS)-0833, 2021). A site's number counts its element's sites in the structure's order.", "Spin–orbit coupling is left out, which can move the gradients at and beside In. In our tests it moved some heavy elements' by next to nothing, and Bi's in Bi₂Se₃ by over half.", "The gradients are those of the magnetic state, whose order, uneven filling of the orbitals or slight distortion can give a site a gradient or an asymmetry that the structure's symmetry forbids. Where it makes a site's atoms differ, the largest is given. An NQR line leaves out the hyperfine field of that order, which would split it.", "The remaining notes are on the crystal's structure and ground state.", "r²SCAN can choose the wrong magnetic order, or give one to a crystal that really has none."], "caution": "Some of these results are doubtful; see the notes after them.", "values": {"sites": {"Cu": {"Vzz_1e21_V_per_m2": 1.15, "asymmetry": 0.0, "Vzz_axis": "along c", "isotope": "63Cu", "quadrupole_coupling_size_MHz": 6.1, "highest_NQR_line_MHz": 3.05}, "In": {"Vzz_1e21_V_per_m2": 1.81, "asymmetry": 0.0, "isotope": "115In", "quadrupole_coupling_size_MHz": 33.8, "highest_NQR_line_MHz": 5.63}, "V": {"Vzz_1e21_V_per_m2": -3.47, "asymmetry": 0.83, "isotope": "51V", "quadrupole_coupling_size_MHz": 4.36, "highest_NQR_line_MHz": 0.866}, "S1": {"Vzz_1e21_V_per_m2": 6.28, "asymmetry": 0.01, "isotope": "33S", "quadrupole_coupling_size_MHz": 10.5, "highest_NQR_line_MHz": 5.27}, "S2": {"Vzz_1e21_V_per_m2": -1.13, "asymmetry": 0.78, "isotope": "33S", "quadrupole_coupling_size_MHz": 1.9, "highest_NQR_line_MHz": 1.04}}}, "structure": {"cell": {"a": 7.218, "c": 9.885}, "sites": [["Cu", "2a", 0, 0, 0], ["In", "2c", 0, 0.5, 0.25], ["V", "8i", 0.2622, 0, 0.3557], ["S", "8i", 0.2189, 0, 0.6123], ["S", "8i", 0.2668, 0, 0.1215]], "relaxed_in": "r²SCAN", "starting_structure": "a calculated one, made by putting other elements into a structure from the Materials Project or the Crystallography Open Database and relaxing it with the learned potential PET-OMat"}, "ground_state": {"method": "r²SCAN", "program": "dft", "energy_above_hull_meV_per_atom": 0, "magnetic_order": "antiferromagnetic", "kind_of_order_is_decided_in_this_method": false}, "notes_on_the_results": {"notes": ["By Löwdin's projections, Cu's d orbitals hold 9.73 electrons, and dxy + dx²−y² − (dxz + dyz)/2 − dz² is −0.01, with z along the axis of Vzz. These counts move charge from anions to cations, so they compare only between sites with like neighbours, and to about 0.03 electron. A positive imbalance makes Vzz more positive, but uneven p orbitals, which aren't counted, often outweigh it.", "Where the asymmetry is near 1, Vzz's sign and axis say little.", "The remaining notes are on the crystal's structure and ground state.", "The crystal's relaxation began in space group F-43m with 14 atoms in the primitive cell, and didn't keep that symmetry.", "The magnetic order is undecided, since the states that were compared may fill their orbitals differently.", "Against the structure on which the magnetic orders were first compared, the lowest one's relaxation strains the crystal by up to 1.9% and shifts atoms by up to 0.11 Å.", "Without a U, the gap in r²SCAN of a compound with moments on an open d shell can be several times too narrow."]}, "run_times": {"this_property": ["r²SCAN single point with electric field gradients (28 atoms, 72 k-points, spin-polarised): 72 s on 16 vCPUs (AMD EPYC).", "r²SCAN single point (28 atoms, 72 k-points, spin-polarised): 84 s on 16 vCPUs (AMD EPYC).", "Together these used 42 vCPU-minutes."]}}